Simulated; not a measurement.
{"property": "hyperfine couplings of a paramagnetic defect, as ESR and ENDOR would see them", "host": "cubic BN", "formula": "BN", "defect": "Mn on a site of B", "symbol": "Mn_B", "charge": 2, "spin_S": "1", "method": "Every coupling is calculated by DFT, and not measured, in the plane-wave PAW program VASP 6.6.1 (a patched build), with the tensors as in Szász, Hornos, Marsman and Gali (Phys. Rev. B 88, 075202). Each is under its method's name: the screened hybrid HSE06; DD-PBE0, an unscreened hybrid with a share of 1/ε∞ = 0.224 of exact exchange (with ε∞ from r²SCAN in our DFT code); the meta-GGA r²SCAN; or the GGA PBEsol. With less exact exchange a trapped carrier tends to spread further. The cell has 216 sites, on r²SCAN's lattice from our DFT code, with the Γ point alone, a cutoff of 400 eV and the PAW files B, Mn_pv and N. The starting structure and the spin came from an earlier search over sites, shapes and spins, in r²SCAN and HSE06 in our DFT code. HSE06 relaxed it at that spin, aiming at forces under 0.05 eV/Å. Each method was then made self-consistent at that one structure and spin, from HSE06's orbitals. The contact term includes VASP's perturbative term for the core's polarisation at B, Mn and N, which VASP finds with a GGA's potential in every method. No zero-field splitting is given, since this method can't give one for spins on heavier atoms or on separate anions. The calculation is scalar-relativistic, with no spin–orbit coupling, and so has no g shift and no orbital term. It has no vibrations either. Nuclear spins, moments and abundances are from EasySpin's table, after Stone (IAEA INDC(NDS)-0658 and 0650).", "lab_check": "For transition-metal guests' own nuclei, the method missed its check against 28 measured couplings: HSE06's median error in a coupling's size was 39%, with 8 within 30%. DD-PBE0's was 39%, r²SCAN's 51% and PBEsol's 48%. Even the 16 d³ and d⁵ ions of V to Fe, which have little orbital moment, were all too small in size in HSE06, by 30 to 57%. The 5 d⁷ and d⁸ ions of Co, Ni and Cu, whose orbital term is left out, were all too large, by 15 to 216%. For nuclei other than transition-metal guests' own, the method passed its check against 73 measured couplings of 45 centres: HSE06's median error in a coupling's size was 7%, with 65 within 30%. DD-PBE0's was 7%, r²SCAN's 10% and PBEsol's 19%. HSE06's median error in 16 measured quadrupole couplings' sizes was 8%, and 58 of 71 centres had the point group of their source's model. Signs weren't checked, and many of the measured values were read from abstracts or from others' tables. Another 8 measured centres have no finished calculation.", "known_error": "In tests in HSE06 on a few centres, the largest coupling of the atom with the most spin changed by up to 7% in a cell twice as large (5 centres, in SiC, AlN, Si₃N₄ and HfO₂), by up to 3% with a higher cutoff and finer grids (9 centres), and by under 1% when relaxed further (10). In the first two of those tests, weaker couplings changed by up to 11% and 6%. All of those were at the Γ point. For five more centres in smaller cells of InGaZnO₄, In₂O₃ and ZnO, three of them at a mean-value point, the higher cutoff and finer grids changed none by over 4%. In narrower gaps the spin reaches further, and the errors are larger: for Se⁺ in Si, in PBEsol, 512 sites on a mesh changed the nearest Si's coupling by about 20%, and a weaker one by over a factor of two. Each PAW file was tested on a few small radicals or free ions, against all-electron X2C in PySCF in the same functional, with the coupling's operator by our own code. Each isotope below has VASP's error in a for the worst test with s-like spin, and for the worst with pure p or d spin, whose a comes from polarisation alone, where there was such a test. Those errors are percentages of the all-electron HSE06 value, and a positive one lies on the side away from zero. With p or d spin, much of r²SCAN's and PBEsol's difference from HSE06 in a is this error in the core's treatment, so b and the atoms' spins compare the functionals more fairly. The field gradients weren't tested in that way. Quadrupole couplings of B, Zn, Ga, Ge and In may be somewhat off. Searching 47 defects again, with three times the random moves, found a state that was over 0.1 eV lower at 5 of their 154 stable charges (3%), all in oxides.", "definitions": "Couplings are for H = S·A·I, with the state's whole spin S, and include the sign of the isotope's magnetic moment. The isotropic part a is the contact term. The axial part b is half of the dipolar principal value of largest size, so an axial tensor has a + 2b along its axis and a − b across it. At g = 2, 28.0 MHz splits a line by 1 mT. Vzz is the electric field gradient's principal value of largest size, and η is |Vxx − Vyy|/|Vzz|. In the methods other than HSE06, b and Vzz are from the principal values whose axes lie nearest to HSE06's. An atom's spin is the net spin, in electrons, of all the space that is nearer to it than to any other atom, so a vacancy's is shared among its neighbours. The parts by angular momentum are those within its PAW sphere, which misses much of a diffuse orbital and can take in some of a neighbour's. Places are in Å from the defect's middle. They and the axes are in the Cartesian frame of the primitive cell below. A small v is a vacancy.", "notes": ["Spin lies in the d shell of Mn. Except in high-spin d⁵ and octahedral d³, the missing orbital term can change its couplings by up to a factor of three, or even their sign."], "structure_in_HSE06": {"in_words": "One Mn lies on a 4-fold site of B, with 4 N at 1.73 Å.", "atoms_as_element_x_y_z_spin": ["Mn 0.00 0.00 0.00 2.25", "N 1.00 1.00 1.00 -0.07", "N -1.00 -1.00 1.00 -0.07", "N 1.00 -1.00 -1.00 -0.07", "N -1.00 1.00 -1.00 -0.07"]}, "spin_on_all_atoms_by_element": {"HSE06": {"B": 0.16, "Mn": 2.25, "N": -0.41}, "DD-PBE0": {"B": 0.16, "Mn": 2.19, "N": -0.35}, "r²SCAN": {"B": 0.17, "Mn": 2.02, "N": -0.2}, "PBEsol": {"B": 0.18, "Mn": 1.84, "N": -0.02}}, "isotopes": {"⁵⁵Mn": {"I": "5/2", "γ/2π_MHz/T": 10.529, "Q_barn": 0.33, "natural_abundance_percent": 100.0, "tests_on_radicals": {"with pure d spin": {"all_electron_a_in_HSE06_MHz": -291, "VASP's_error_percent": {"HSE06": -9, "r²SCAN": 13, "PBEsol": 0}}}}, "¹¹B": {"I": "3/2", "γ/2π_MHz/T": 13.663, "Q_barn": 0.04059, "natural_abundance_percent": 80.1, "tests_on_radicals": {"with s-like spin": {"all_electron_a_in_HSE06_MHz": 375, "VASP's_error_percent": {"HSE06": 1, "r²SCAN": 2, "PBEsol": 4}}, "with pure p spin": {"all_electron_a_in_HSE06_MHz": -22.0, "VASP's_error_percent": {"HSE06": 99, "r²SCAN": -81, "PBEsol": 5}}, "VASP's_error_in_b_in_HSE06_percent": 2}}, "¹⁴N": {"I": "1", "γ/2π_MHz/T": 3.078, "Q_barn": 0.02044, "natural_abundance_percent": 99.632, "tests_on_radicals": {"with s-like spin": {"all_electron_a_in_HSE06_MHz": 127, "VASP's_error_percent": {"HSE06": 2, "r²SCAN": 13, "PBEsol": 5}}, "with pure p spin": {"all_electron_a_in_HSE06_MHz": 26.2, "VASP's_error_percent": {"HSE06": 6, "r²SCAN": 67, "PBEsol": 22}}, "VASP's_error_in_b_in_HSE06_percent": 3}}}, "about_the_shells": "No symmetry was imposed on the runs. The approximate point group has those of the crystal's operations that keep the nearby atoms within 0.07 Å (0.2 Å in a flexible network, if its bonds match), and the main spins and their couplings within 15%, in HSE06 or on a mesh if one was run. Spins and tensors are averaged over it, since the supercell and its k-point often have less symmetry than the defect. Where they split like nuclei by more than that, the group found is too low. A shell is the nuclei of one element that lie about as far from the defect's middle and whose principal values match within about 5% of the largest, by symmetry or by chance. Its values are their mean, and its place, neighbours and axis are those of one of them. Only the defect's own atoms, those with the most spin and the most strongly coupled are given, and none that lies nearly as close to the defect's image in the next cell. The values are for one frozen structure, whose spin can be gathered on fewer atoms than ESR finds. A real centre that hops or tunnels between like distortions shows their average, and one on another of the host's sites may differ.", "approximate_point_group": "Td", "shells": [{"nucleus": "⁵⁵Mn", "count": 1, "role": "the defect's own and the one with the most spin in HSE06", "place_Å": "0.00 0.00 0.00", "neighbours": "4 N at 1.73 Å", "spin_on_each_atom": {"HSE06": 2.246, "DD-PBE0": 2.194, "r²SCAN": 2.022, "PBEsol": 1.837}, "spin_in_its_sphere_in_HSE06": {"s": 0.017, "p": -0.021, "d": 2.221}, "isotropic_a_MHz": {"HSE06": -45.4, "DD-PBE0": -50.5, "r²SCAN": -33.4, "PBEsol": -69.8}, "core's_part_of_a_in_HSE06_MHz": -272, "axial_b_MHz": {"HSE06": 0.0, "DD-PBE0": 0.0, "r²SCAN": 0.0, "PBEsol": 0.0}, "principal_values_in_HSE06_MHz": [-45.4, -45.4, -45.4], "quadrupole_coupling_eQVzz/h_MHz": {"HSE06": 0.0, "DD-PBE0": 0.0, "r²SCAN": 0.0, "PBEsol": 0.0}}, {"nucleus": "¹¹B", "count": 12, "place_Å": "1.86 -1.86 0.02", "from_the_nearest_atom_with_the_most_spin_Å": 2.63, "neighbours": "4 N at 1.54 to 1.58 Å", "spin_on_each_atom": {"HSE06": 0.012, "DD-PBE0": 0.013, "r²SCAN": 0.013, "PBEsol": 0.014}, "spin_in_its_sphere_in_HSE06": {"s": 0.003, "p": 0.009}, "isotropic_a_MHz": {"HSE06": 7.22, "DD-PBE0": 7.1, "r²SCAN": 7.71, "PBEsol": 6.53}, "core's_part_of_a_in_HSE06_MHz": -0.6, "axial_b_MHz": {"HSE06": 1.76, "DD-PBE0": 1.75, "r²SCAN": 1.76, "PBEsol": 1.74}, "principal_values_in_HSE06_MHz": [10.7, 5.5, 5.43], "axis_of_b_in_HSE06": "-0.70 0.70 -0.13", "quadrupole_coupling_eQVzz/h_MHz": {"HSE06": 0.95, "DD-PBE0": 0.95, "r²SCAN": 0.94, "PBEsol": 0.88}, "η_in_HSE06": 0.38}, {"nucleus": "¹⁴N", "count": 4, "place_Å": "1.00 -1.00 -1.00", "from_the_nearest_atom_with_the_most_spin_Å": 1.73, "neighbours": "3 B at 1.58 Å and 1 Mn at 1.73 Å", "spin_on_each_atom": {"HSE06": -0.066, "DD-PBE0": -0.057, "r²SCAN": -0.022, "PBEsol": 0.006}, "spin_in_its_sphere_in_HSE06": {"s": -0.004, "p": -0.066}, "isotropic_a_MHz": {"HSE06": -3.7, "DD-PBE0": -3.46, "r²SCAN": -2.58, "PBEsol": -2.1}, "core's_part_of_a_in_HSE06_MHz": 2.44, "axial_b_MHz": {"HSE06": -2.66, "DD-PBE0": -2.45, "r²SCAN": -1.67, "PBEsol": -1.28}, "principal_values_in_HSE06_MHz": [-9.01, -1.04, -1.04], "axis_of_b_in_HSE06": "0.58 -0.58 -0.58", "quadrupole_coupling_eQVzz/h_MHz": {"HSE06": 1.31, "DD-PBE0": 1.26, "r²SCAN": 0.95, "PBEsol": 0.68}, "η_in_HSE06": 0.0}, {"nucleus": "¹¹B", "count": 6, "place_Å": "0.00 -3.63 0.00", "from_the_nearest_atom_with_the_most_spin_Å": 3.63, "neighbours": "4 N at 1.56 to 1.57 Å", "spin_on_each_atom": {"HSE06": 0.0, "DD-PBE0": 0.0, "r²SCAN": 0.0, "PBEsol": 0.0}, "isotropic_a_MHz": {"HSE06": 0.27, "DD-PBE0": 0.26, "r²SCAN": 0.28, "PBEsol": 0.2}, "core's_part_of_a_in_HSE06_MHz": -0.01, "axial_b_MHz": {"HSE06": 0.62, "DD-PBE0": 0.62, "r²SCAN": 0.6, "PBEsol": 0.58}, "principal_values_in_HSE06_MHz": [1.52, -0.38, -0.34], "axis_of_b_in_HSE06": "0.00 1.00 0.00", "quadrupole_coupling_eQVzz/h_MHz": {"HSE06": -0.25, "DD-PBE0": -0.25, "r²SCAN": -0.24, "PBEsol": -0.23}, "η_in_HSE06": 0.76}, {"nucleus": "¹¹B", "count": 12, "place_Å": "3.62 -1.81 -1.81", "from_the_nearest_atom_with_the_most_spin_Å": 4.44, "neighbours": "4 N at 1.55 to 1.57 Å", "spin_on_each_atom": {"HSE06": 0.001, "DD-PBE0": 0.001, "r²SCAN": 0.0, "PBEsol": 0.0}, "isotropic_a_MHz": {"HSE06": 0.34, "DD-PBE0": 0.32, "r²SCAN": 0.34, "PBEsol": 0.2}, "core's_part_of_a_in_HSE06_MHz": -0.03, "axial_b_MHz": {"HSE06": 0.29, "DD-PBE0": 0.29, "r²SCAN": 0.29, "PBEsol": 0.28}, "principal_values_in_HSE06_MHz": [0.91, 0.1, 0.01], "axis_of_b_in_HSE06": "0.85 -0.38 -0.38", "quadrupole_coupling_eQVzz/h_MHz": {"HSE06": -0.23, "DD-PBE0": -0.22, "r²SCAN": -0.23, "PBEsol": -0.21}, "η_in_HSE06": 0.51}, {"nucleus": "¹¹B", "count": 12, "place_Å": "-3.63 -1.82 -1.81", "from_the_nearest_atom_with_the_most_spin_Å": 4.44, "neighbours": "4 N at 1.56 to 1.58 Å", "spin_on_each_atom": {"HSE06": 0.0, "DD-PBE0": 0.0, "r²SCAN": 0.0, "PBEsol": 0.0}, "isotropic_a_MHz": {"HSE06": 0.07, "DD-PBE0": 0.06, "r²SCAN": 0.05, "PBEsol": 0.04}, "core's_part_of_a_in_HSE06_MHz": -0.01, "axial_b_MHz": {"HSE06": 0.3, "DD-PBE0": 0.29, "r²SCAN": 0.29, "PBEsol": 0.28}, "principal_values_in_HSE06_MHz": [0.66, -0.27, -0.19], "axis_of_b_in_HSE06": "0.86 0.36 0.36", "quadrupole_coupling_eQVzz/h_MHz": {"HSE06": 0.32, "DD-PBE0": 0.32, "r²SCAN": 0.31, "PBEsol": 0.29}, "η_in_HSE06": 0.19}, {"nucleus": "¹¹B", "count": 12, "place_Å": "-3.63 -0.01 -3.62", "from_the_nearest_atom_with_the_most_spin_Å": 5.13, "neighbours": "4 N at 1.55 to 1.56 Å", "spin_on_each_atom": {"HSE06": 0.0, "DD-PBE0": 0.0, "r²SCAN": 0.0, "PBEsol": 0.001}, "isotropic_a_MHz": {"HSE06": 0.27, "DD-PBE0": 0.27, "r²SCAN": 0.37, "PBEsol": 0.33}, "core's_part_of_a_in_HSE06_MHz": 0.02, "axial_b_MHz": {"HSE06": 0.14, "DD-PBE0": 0.14, "r²SCAN": 0.14, "PBEsol": 0.17}, "principal_values_in_HSE06_MHz": [0.54, 0.23, 0.02], "axis_of_b_in_HSE06": "0.70 -0.09 0.70", "quadrupole_coupling_eQVzz/h_MHz": {"HSE06": 0.18, "DD-PBE0": 0.18, "r²SCAN": 0.18, "PBEsol": 0.18}}], "agreement_between_methods": {"about": "Each is against HSE06. The overlap is 1 − Σ|s − s′|/Σ(|s| + |s′|) over all atoms, and is 1 where their spins are the same. The counts and the mean are over the shells above that have a principal value of 5 MHz or more in HSE06, and the mean is of the changes' sizes, in the principal value whose axis lies nearest to that of HSE06's largest. DD-PBE0 has nearly HSE06's share of exact exchange in this host, so their agreement is little test.", "DD-PBE0": {"overlap_of_the_atoms'_spins": 0.98, "shells_with_the_same_sign_of_a": "3 of 3", "same_strongest_shell": true, "mean_change_in_the_largest_principal_value_percent": 7}, "r²SCAN": {"overlap_of_the_atoms'_spins": 0.91, "shells_with_the_same_sign_of_a": "3 of 3", "same_strongest_shell": true, "mean_change_in_the_largest_principal_value_percent": 22}, "PBEsol": {"overlap_of_the_atoms'_spins": 0.83, "shells_with_the_same_sign_of_a": "3 of 3", "same_strongest_shell": true, "mean_change_in_the_largest_principal_value_percent": 36}}, "host_crystal": {"space_group": "F-43m", "primitive_cell_Å": ["1.8049 -1.8049 0.0000", "-1.8049 0.0000 -1.8049", "1.8049 1.8049 0.0000"], "supercell_matrix": [[-3, 0, 3], [-3, 0, -3], [-3, -6, -3]], "nearest_image_Å": 10.8}, "run_times": ["a rough start in PBEsol or PBEsol+U, an HSE06 relaxation, and the couplings in HSE06 and then in the three other methods, in VASP (216 atoms): 2,639 s on 16 vCPUs (Intel Xeon)."]}